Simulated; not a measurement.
{"formula": "Ge2O3F2", "space_group": "P-1", "property": "phonon spectrum", "method": {"name": "harmonic phonons by finite displacements in r²SCAN", "program": "The DFT code for the forces and phonopy 4.13 for the interpolation, with our own scripts for the force constants and sums", "known_error": "In our tests of r²SCAN on insulators without moments, the highest optical frequency at Γ, without any longitudinal shift, was typically 1.3% from the measured one (91 crystals) and the entropy at 298 K 1.2% (62), with nine in ten within about 6 and 4%, but one soft polar mode was 30% too low."}, "notes": ["The force constants are from frozen waves at 8 distinct wavevectors, on a superlattice that is at least 9 Å across.", "The LO–TO splitting is from Born charges and ε∞ found by perturbation theory with r²SCAN.", "The optical frequencies at Γ are without the shift of the longitudinal modes.", "On a superlattice under 10 Å across the displacements may be off by 5% or more, since it has few of the long waves on which they rest.", "The sums over the modes are given whether or not the crystal survives to each temperature, and leave out anharmonicity and thermal expansion.", "An instability between the calculated wavevectors could be missed, as could a weak one to a uniform strain.", "The Debye temperature is that of a Debye spectrum with the same mean frequency, and can lie far from the usual one, which rests on the sound waves.", "The dispersion's lines are in the reciprocal axes of the conventional cell, and run from Γ up to the wave that doubles the primitive cell. A point with * is interpolated, which is least sure for the lowest branches, and can make a real mode imaginary. At ζ = 0 the longitudinal modes have their shift for that direction. On a superlattice under 10 Å across, a low mode with * can be off by half or more, as one was in our test of HfVGe.", "Wavevectors q are in the reciprocal axes of the conventional cell.", "The remaining notes are on the crystal's structure and ground state.", "The gap in r²SCAN is typically 20 to 30% too narrow, by our tests."], "values": {"has_imaginary_modes": false, "highest_frequency_cm-1": 966, "optical_frequencies_at_gamma_cm-1": [154, 164, 172, 183, 208, 228, 233, 243, 268, 276, 279, 279, 293, 303, 320, 320, 339, 348, 366, 373, 393, 395, 404, 421, 468, 472, 496, 532, 540, 548, 576, 607, 608, 648, 697, 710, 799, 896, 897], "highest_longitudinal_frequency_at_gamma_cm-1": 966, "frequencies_at_zone_boundary_cm-1": {"q = (0, 0, 1/2)": [69, 82, 130, 149, 164, 175, 180, 215, 221, 228, 231, 249, 256, 267, 291, 294, 305, 337, 344, 345, 361, 374, 378, 381, 402, 435, 452, 459, 480, 530, 532, 556, 572, 587, 601, 614, 688, 711, 721, 799, 889, 904], "q = (0, 1/2, 0)": [99, 120, 135, 154, 204, 208, 222, 227, 238, 239, 245, 256, 259, 267, 271, 290, 293, 313, 331, 339, 347, 368, 382, 394, 408, 420, 446, 447, 500, 506, 542, 551, 565, 578, 594, 604, 663, 721, 758, 774, 901, 937], "q = (1/2, 1/2, 1/2)": [117, 149, 152, 154, 157, 180, 189, 211, 234, 236, 241, 266, 279, 286, 289, 291, 294, 308, 326, 343, 356, 374, 383, 392, 393, 426, 429, 440, 502, 517, 521, 556, 578, 584, 585, 613, 666, 709, 770, 793, 891, 914], "q = (1/2, 1/2, 0)": [119, 130, 142, 164, 170, 192, 197, 199, 231, 245, 247, 249, 276, 280, 294, 303, 306, 321, 332, 337, 361, 376, 382, 383, 388, 408, 423, 432, 503, 507, 536, 563, 570, 579, 587, 613, 662, 710, 769, 798, 900, 905], "q = (0, 1/2, 1/2)": [123, 146, 153, 171, 179, 190, 215, 224, 226, 232, 243, 247, 255, 264, 267, 305, 311, 313, 327, 328, 353, 383, 391, 393, 406, 415, 442, 448, 511, 511, 518, 562, 565, 592, 594, 614, 659, 707, 758, 781, 914, 918], "q = (1/2, 0, 1/2)": [125, 132, 160, 174, 180, 186, 214, 217, 220, 222, 250, 257, 259, 271, 275, 304, 308, 324, 337, 338, 359, 365, 384, 386, 393, 408, 439, 455, 482, 499, 524, 544, 577, 590, 610, 614, 618, 660, 794, 802, 903, 920], "q = (1/2, 0, 0)": [132, 138, 149, 179, 188, 196, 198, 206, 214, 245, 246, 249, 265, 271, 297, 306, 317, 318, 328, 348, 350, 366, 368, 391, 400, 412, 438, 443, 478, 495, 509, 564, 572, 587, 606, 616, 617, 659, 786, 808, 906, 922]}, "dispersion_cm-1": {"(ζ, 0, 0)": {"ζ = 0": [0, 0, 0, 154, 164, 172, 208, 212, 232, 233, 247, 276, 277, 279, 293, 303, 319, 320, 329, 339, 366, 369, 373, 393, 404, 408, 437, 468, 473, 496, 540, 546, 574, 576, 608, 621, 652, 710, 759, 799, 896, 934], "ζ = 1/4*": [75, 91, 126, 164, 174, 180, 193, 221, 225, 241, 251, 261, 268, 279, 291, 308, 308, 322, 326, 342, 356, 366, 381, 397, 401, 407, 436, 459, 473, 495, 514, 561, 579, 588, 596, 626, 629, 682, 774, 807, 900, 929], "ζ = 1/2": [132, 138, 149, 179, 188, 196, 198, 206, 214, 245, 246, 249, 265, 271, 297, 306, 317, 318, 328, 348, 350, 366, 368, 391, 400, 412, 438, 443, 478, 495, 509, 564, 572, 587, 606, 616, 617, 659, 786, 808, 906, 922]}, "(0, ζ, 0)": {"ζ = 0": [0, 0, 0, 154, 164, 172, 199, 208, 228, 233, 246, 268, 276, 279, 283, 303, 304, 320, 321, 339, 358, 366, 383, 393, 404, 416, 437, 468, 483, 496, 537, 540, 558, 576, 608, 641, 679, 710, 719, 799, 896, 942], "ζ = 1/4*": [57, 80, 115, 147, 186, 189, 194, 221, 228, 239, 250, 259, 269, 273, 281, 293, 306, 316, 325, 342, 351, 367, 385, 394, 401, 420, 447, 457, 486, 506, 537, 547, 554, 584, 596, 625, 670, 719, 732, 791, 899, 939], "ζ = 1/2": [99, 120, 135, 154, 204, 208, 222, 227, 238, 239, 245, 256, 259, 267, 271, 290, 293, 313, 331, 339, 347, 368, 382, 394, 408, 420, 446, 447, 500, 506, 542, 551, 565, 578, 594, 604, 663, 721, 758, 774, 901, 937]}, "(0, 0, ζ)": {"ζ = 0": [0, 0, 0, 154, 164, 172, 192, 208, 233, 239, 258, 268, 276, 279, 284, 303, 320, 320, 328, 339, 361, 366, 373, 393, 404, 419, 468, 471, 496, 513, 540, 544, 569, 576, 608, 615, 687, 710, 719, 799, 896, 897], "ζ = 1/4*": [45, 52, 98, 152, 160, 164, 192, 207, 225, 240, 251, 254, 259, 283, 287, 297, 310, 334, 336, 345, 357, 373, 375, 386, 401, 425, 460, 468, 484, 522, 537, 553, 569, 582, 605, 615, 687, 710, 720, 799, 892, 902], "ζ = 1/2": [69, 82, 130, 149, 164, 175, 180, 215, 221, 228, 231, 249, 256, 267, 291, 294, 305, 337, 344, 345, 361, 374, 378, 381, 402, 435, 452, 459, 480, 530, 532, 556, 572, 587, 601, 614, 688, 711, 721, 799, 889, 904]}}, "density_of_states": {"bin_width_cm-1": 50, "percent_of_modes": [0, 1, 5, 9, 10, 12, 10, 10, 7, 4, 5, 8, 4, 3, 2, 3, 1, 1, 3, 0]}, "mean_frequency_cm-1": 406, "mean_frequency_by_element_cm-1": {"Ge": 281, "O": 533, "F": 340}, "debye_temperature_of_the_mean_frequency_K": 779, "widest_gap_cm-1": 76, "branch_groups": [{"branches": 40, "range_cm-1": [0, 813], "kinetic_energy_percent": {"O": 41, "F": 30, "Ge": 30}}, {"branches": 2, "range_cm-1": [889, 966], "kinetic_energy_percent": {"O": 90}}], "zero_point_energy_meV_per_atom": 75.5, "vibrational_free_energy_meV_per_atom": {"50 K": 75, "100 K": 75, "200 K": 69, "298 K": 56, "600 K": -18, "1000 K": -170}, "vibrational_entropy_J_per_K_mol_atoms": {"50 K": 0.5, "100 K": 2.7, "200 K": 9.4, "298 K": 15.8, "600 K": 30.3, "1000 K": 42.3}, "isochoric_heat_capacity_J_per_K_mol_atoms": {"50 K": 1.4, "100 K": 5.9, "200 K": 13.7, "298 K": 18.0, "600 K": 22.7, "1000 K": 24.1}, "isochoric_specific_heat_at_298_K_J_per_g_K": 0.546, "mean_on_site_force_constant_N_per_m": {"Ge": 449, "O": 311, "F": 146}, "rms_displacement_along_one_axis_at_298_K_Å": {"Ge": 0.057, "O": 0.067, "F": 0.077}, "rms_displacement_along_one_axis_at_0_K_Å": {"Ge": 0.033, "O": 0.05, "F": 0.055}, "rms_displacement_by_axis_at_298_K_Å": {"Ge": {"a": 0.058, "b": 0.054, "c": 0.059}, "O": {"a": 0.068, "b": 0.066, "c": 0.068}, "F": {"a": 0.079, "b": 0.078, "c": 0.076}}}, "structure": {"cell": {"a": 4.57, "b": 5.103, "c": 6.405, "alpha": 101.47, "beta": 109.45, "gamma": 93.33}, "sites": [["Ge", "2i", 0.088, 0.2324, 0.19], ["Ge", "2i", 0.4093, 0.2987, 0.7919], ["O", "2i", 0.1234, 0.1164, 0.8959], ["O", "2i", 0.2873, 0.6262, 0.9039], ["O", "2i", 0.3206, 0.5421, 0.303], ["F", "2i", 0.0981, 0.2371, 0.4977], ["F", "2i", 0.4757, 0.0324, 0.294]], "relaxed_in": "r²SCAN", "starting_structure": "a calculated one from the Open Quantum Materials Database"}, "ground_state": {"method": "r²SCAN", "program": "dft", "energy_above_hull_meV_per_atom": 89, "magnetic_order": "none"}, "notes_on_the_results": {"notes": ["The zone's boundary is listed only where a wave doubles the cell. The softest mode there has 75% of its kinetic energy on Ge and 20% on O. Ge moves furthest."]}, "run_times": {"this_property": ["r²SCAN single point, 190 runs: from 9 s (14 atoms, 288 k-points) to 38 s (28 atoms, 144 k-points) on 16 vCPUs, summing to 65 min.", "r²SCAN DFPT permittivity and Born charges with their ground state (14 atoms, 120 k-points, further k-points of its own for the field's response): 53 s on 16 vCPUs (Intel Xeon).", "phonopy, phonon spectrum and thermal properties from given force constants (14 atoms): 9 s on 4 vCPUs (AMD EPYC).", "phonopy, phonon density of states from given force constants (14 atoms): 5 s on 4 vCPUs (AMD EPYC).", "phonopy, phonon dispersion from given force constants (14 atoms): 2 s on 4 vCPUs (AMD EPYC).", "Together these used 18 vCPU-hours."]}}